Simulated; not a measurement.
{"formula": "ZnSO4", "space_group": "Pnma", "property": "point defect", "of": {"defect": "O vacancy", "site": ["O", "8d", 0.125, 0.0663, 0.3331]}, "method": {"name": "DD-RSH-CAM supercell at one k-point, with the atoms held where r²SCAN left them after a search in PBEsol, and corrected for its size", "program": "VASP 6.6.1, with our DFT code for the band gap and the permittivities, and pydefect 0.10.1 for the correction", "known_error": "Seven anion vacancies' levels were 0.2 eV from measured ones on average."}, "notes": ["Only the nearest neighbours are listed, so longer bonds may be left out.", "In our tests on nine oxides of Zn, Cd or main-group metals, DD-RSH-CAM's gap was always wider than the measured one, by 0.7 eV on average. So this gap may be too wide, and levels may lie nearer one edge or both than is given.", "The remaining notes are on the crystal's structure and ground state.", "The gap in r²SCAN is typically 20 to 30% too narrow, by our tests."], "caution": "Some of these results are doubtful; see the notes after them.", "structure": {"cell": {"a": 8.615, "b": 6.678, "c": 4.763}, "sites": [["Zn", "4a", 0, 0, 0], ["S", "4c", 0.1785, 0.25, 0.4709], ["O", "4c", 0.1261, 0.25, 0.7676], ["O", "4c", 0.353, 0.25, 0.453], ["O", "8d", 0.125, 0.0663, 0.3331]], "relaxed_in": "r²SCAN", "starting_structure": "a measured one from the Crystallography Open Database"}, "values": {"host_band_gap_eV": 8.89, "stable_charges": [2, 0], "further_charges_may_be_stable": true, "transition_levels": [{"charges": "+2/0", "above_valence_band_eV": 3.99, "below_conduction_band_eV": 4.9}]}, "ground_state": {"method": "r²SCAN", "program": "our DFT code", "energy_above_hull_meV_per_atom": 0, "magnetic_order": "none"}, "notes_on_the_results": {"notes": ["By its imaginary polar vibration the perfect crystal would distort at 0 K, and these numbers are for the undistorted form.", "Charges from +2 to 0 were calculated, in a supercell of 96 atoms whose images lie 10.9 Å apart. There, at one mean-value k-point, away from Γ, VASP relaxed eight defect structures with PBEsol, and then, with r²SCAN, the best at each charge that the defect held. A relaxation stops, often at its first step in the second functional, once it is predicted to gain under 4 meV more in the first or 8 meV in the second, and that gain is counted. One that runs out of steps may have up to 50 meV left. The size correction (after Kumagai and Oba) uses a static permittivity taken as 9 to 59 by axis. In our DFT code's perturbation theory with r²SCAN a polar vibration is imaginary, at 43i cm⁻¹, so the crystal has no static permittivity of its own, and that vibration is taken as real and very soft. Of three sites it is on the one that is lowest at a charge of +2, by 0.41 and 1.05 eV in PBEsol. Its other charges were started only there, and on another site its levels may differ.", "VASP then ran DD-RSH-CAM on three of the defect's structures and on the perfect cell, with the atoms held. Those are the states that were stable in r²SCAN or might become so, and the hybrid hasn't tested any other charge. The valence-band top is the perfect cell's highest level, moved by r²SCAN's step from its k-point to the true top, and the gap of 8.9 eV is DD-RSH-CAM's by our DFT code. DD-RSH-CAM's share of exact exchange falls from 100% at short range to 35% at long range, which is the inverse of the crystal's electronic permittivity, and is half way between at 0.3 Å.", "As the Fermi level rises through the gap, the defect's charge goes from +2 to 0. (+2/0) lies 3.99 eV above the valence-band top and 4.90 eV below the conduction-band bottom. It takes more than one electron at once (negative U), and there the charge +1 lies 0.56 eV higher. No negative state was found to be stable in the gap.", "Counting from the valence-band top, the study from r²SCAN's energies, in HSE06's gap of 6.2 eV, has (+2/0) at 2.08 eV. That puts (+2/0) 4.16 eV below HSE06's conduction-band bottom.", "At a charge of +2, one S atom nearby moves 1.0 Å away from the site, and then has 3 O at 1.43 Å. At a charge of 0, its nearest S (at first 1.47 Å away) moves about 0.2 Å inwards.", "At a charge of +2, DD-RSH-CAM leaves a force of 1.7 eV/Å, net of any in the perfect cell, on an atom, so that state might gain up to some tenths of an eV by relaxing.", "No run was made at a negative charge, since the search stops where PBEsol shows no level of the defect's own for more electrons, so such a state isn't ruled out.", "Another form of this crystal is 2 meV per atom lower, so this one may be unstable to a distortion that this supercell can't hold."]}, "run_times": {"this_property": ["Our DFT code, r²SCAN DFPT permittivity and Born charges with their ground state (24 atoms, 36 k-points, further k-points of its own for the field's response): 17 s on 16 vCPUs (AMD EPYC).", "Our DFT code, RPA@r²SCAN dielectric matrix at one q-point with its ground state (24 atoms, 2 k-points, 1,143 empty bands, 150 eV screening cutoff): 81 s on 16 vCPUs (Intel Xeon).", "Our DFT code, DD-RSH-CAM single point (24 atoms, 24 k-points): 2.1 min on 16 vCPUs (Intel Xeon).", "Our DFT code, r²SCAN single point (24 atoms, 36 k-points): 9 s on 4 vCPUs (Intel Xeon 6975P-C).", "Our DFT code, HSE06 single point (24 atoms, 24 k-points): 26 s on 16 vCPUs (AMD EPYC).", "Our DFT code, r²SCAN single point with band energies (24 atoms, 90 k-points, bands at 4 k-points): 14 s on 4 vCPUs (Intel Xeon).", "Our DFT code, r²SCAN DFPT Γ-point phonons, permittivity and Born charges with their ground state (24 atoms, 36 k-points, further k-points of its own for the field's response): 46 s on 16 vCPUs (AMD EPYC).", "pydefect, finite-size charge corrections, 10 runs: 2 to 3 s each on 4 vCPUs, summing to 27 s.", "Its runs, timed or not, include those on the perfect crystal, and the semilocal search for the defect's structures."]}}